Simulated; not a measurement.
{"formula": "Ba3SrN2F2", "space_group": "Cm", "property": "refractive index and optical absorption", "method": {"name": "r²SCAN by independent particles, moved to HSE06's gap, without excitons, local fields, phonons or spin–orbit coupling", "program": "dft", "known_error": "In our tests on 54 crystals with direct gaps over 1.2 eV, it missed the refractive index measured below the gap by 3% on average, while Abbe numbers were about a quarter too high, and absorption near the edge was often only half the measured."}, "notes": ["The onsets share the error of HSE06's gap. In our tests on 150 semiconductors to which it gave 1 to 4 eV, HSE06 missed the measured gap by 0.3 eV on average, and was up to about 1 eV too narrow in ionic ones.", "Coordinates of k are in the reciprocal axes of the conventional cell.", "The remaining notes are on the crystal's structure and ground state.", "The gap in r²SCAN is typically 20 to 30% too narrow, by our tests."], "structure": {"cell": {"a": 13.252, "b": 3.918, "c": 6.832, "beta": 99.78}, "sites": [["Ba", "2a", 0, 0, 0], ["Ba", "2a", 0.2276, 0, 0.7363], ["Ba", "2a", 0.4973, 0, 0.4917], ["Sr", "2a", 0.7211, 0, 0.2358], ["N", "2a", 0.1115, 0, 0.3585], ["N", "2a", 0.6103, 0, 0.8665], ["F", "2a", 0.3428, 0, 0.1334], ["F", "2a", 0.8486, 0, 0.5698]], "relaxed_in": "r²SCAN", "starting_structure": "a calculated one, made by putting other elements into a structure from the Materials Project or the Crystallography Open Database and relaxing it with the learned potential PET-OMat"}, "values": {"refractive_index_at_long_wavelengths": 2.18, "electronic_permittivity": 4.76, "refractive_index_at_589_nm": 2.39, "refractive_index_at_589_nm_by_polarisation": {"at 15° from a": 2.37, "along b": 2.39, "at 24° from c": 2.41}, "birefringence_at_long_wavelengths": 0.032, "birefringence_at_589_nm": 0.042, "abbe_number": null, "onset_of_direct_absorption_at_1_per_μm_eV": 2.29, "onset_above_band_gap_eV": 0.12, "onset_of_direct_absorption_at_10_per_μm_eV": 3.15, "direct_absorption_at_589_nm_per_μm": 0, "efficiency_of_an_ideal_solar_cell_0.5_μm_thick_by_direct_absorption_percent": 16.2}, "ground_state": {"method": "r²SCAN", "program": "dft", "energy_above_hull_meV_per_atom": 3, "magnetic_order": "none"}, "notes_on_the_results": {"notes": ["Every transition is moved up by 0.70 eV, which makes the least direct gap 2.17 eV, as in HSE06. That is also its band gap.", "The transition across r²SCAN's least direct gap, at the zone-boundary point k = (1, 0, 0), is weak: its Kane energy 2|p|²/m is 0.08 eV, as a mean over polarisations. No transition at that point up to 3.0 eV higher has a mean Kane energy of 1 eV.", "Some polarisation reaches 1 per μm at 2.24 eV, and at 2.34 eV all of them do, a spread of 0.10 eV. The first polarisation lies at 13° from a and the last perpendicular to the ab plane, 76° apart.", "Up to 9 eV, the mean ε₂, smoothed, has peaks of 4.1 at 3.7 eV, 4.6 at 5.0 eV and 4.4 at 8.2 eV.", "The mean index rises by 0.1747 from 656 to 486 nm, for an Abbe number of 8.0, which doesn't count, since the crystal absorbs at or near those wavelengths.", "Sunlight (AM1.5G) offers 11.2 mA/cm² above the band gap of 2.17 eV, of which a film 500 nm thick on a mirror, with no reflection at its front, absorbs 9.4. With only the radiative loss of a perfect absorber with that gap, a film's efficiency would be 16.2%."]}, "run_times": {"this_property": ["HSE06 single point with band energies (8 atoms, 80 k-points, bands at 1 k-point): 18 s on 16 vCPUs (AMD EPYC).", "r²SCAN single point with independent-particle optics, 2 runs (8 atoms, 96 k-points): 18 s (1 k-point for the optics, 33 empty bands) and 8.3 min (54 empty bands) on 4 vCPUs (AMD EPYC).", "Together these used 39 vCPU-minutes."]}}